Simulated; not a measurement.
{"formula": "Cs3Rb(SeO3)2", "space_group": "P-3m1", "property": "band gap", "method": {"name": "HSE06, without phonons or spin–orbit coupling, but for the values that name the coupling", "program": "dft", "known_error": "In our tests on crystals other than halides to which it gave 4 to 6 eV, HSE06 missed 14 measured band gaps by 0.4 eV on average, nearly always too narrow, and 28 edges of absorption by as much, either way."}, "values": {"band_gap_eV": 5.54, "gap_type": "indirect", "valence_top_at": "L", "conduction_bottom_at": "K", "least_direct_gap_eV": 5.64, "least_direct_gap_at": "A", "band_gap_with_spin_orbit_eV": 5.54}, "structure": {"cell": {"a": 6.447, "c": 7.745}, "sites": [["Cs", "1a", 0, 0, 0], ["Cs", "2d", "1/3", "2/3", 0.3447], ["Rb", "1b", 0, 0, 0.5], ["Se", "2d", "1/3", "2/3", 0.8143], ["O", "6i", 0.1959, 0.8041, 0.7212]], "relaxed_in": "r²SCAN+rVV10", "starting_structure": "a calculated one from the Alexandria database"}, "ground_state": {"method": "r²SCAN+rVV10", "program": "dft", "energy_above_hull_meV_per_atom": 0, "band_gap_eV": 4.56, "magnetic_order": "none"}, "notes_on_the_results": {"notes": ["Spin–orbit coupling doesn't change the gap in r²SCAN on this structure, and so is taken not to change HSE06's."]}, "run_times": {"this_property": ["HSE06 single point with band energies (12 atoms, 18 k-points, bands at 3 k-points): 7 s on 16 vCPUs (AMD EPYC).", "r²SCAN single point, 2 runs (12 atoms): 8 s (36 k-points) and 16 s (144 k-points) on 4 vCPUs (Intel Xeon).", "r²SCAN single point with band energies, 2 runs (12 atoms, 36 k-points): 9 s (bands at 42 k-points) and 17 s (bands at 55 k-points) on 4 vCPUs.", "r²SCAN+SOC single point with band energies (12 atoms, 36 k-points, with a search for the band edges over many further k-points): 14 s on 16 vCPUs (Intel Xeon).", "Together these used 8.9 vCPU-minutes.", "Of these, the runs added for a study of the band edges with spin–orbit coupling (methods run: r²SCAN, r²SCAN+SOC) used 7.1 vCPU-minutes.", "A calculation may also rest on runs that weren't added for it."]}}